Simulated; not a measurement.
{"formula": "LaAl3", "space_group": "P6_3/mmc", "property": "relaxed structure and ground state", "method": {"name": "r²SCAN+D4", "program": "dft", "in_general": "The crystal is relaxed with density functional theory in a plane-wave PAW code, using r²SCAN+D4, with spin. That is r²SCAN, a meta-GGA functional, with the D4 correction for dispersion forces. DFT starts from a learned potential's guess (PET-MAD or PET-OMat) where that lies near the starting structure, and from the starting structure too where the guess goes far. A few collinear magnetic orders are tried wherever a moment survives, and the relaxation keeps the starting symmetry unless such an order lowers it. All this is at 0 K, for perfectly ordered crystals, without zero-point energy, spin–orbit coupling or a Hubbard U. D4 adds an attraction between pairs of atoms, whose strength goes by their elements, their numbers of neighbours and their estimated charges, and a term for triples. For many elements the pairs' strength can change abruptly with the number of neighbours, which put steps of up to 40 meV per atom in the energies of their measured crystals as we scaled the cells. Such steps turned up with Be, Na, Mg, K, Ca, Cr, Mn, Fe, Co, Ni, Rb, Sr, Tc, Ru, Pd, In, Sn, Cs, Ba, Eu, Re, Os, Tl and Pb, though seldom with some of them. Smaller ones, of up to about 7 meV per atom, also turned up with some of the other elements, most often Mo and W."}, "values": {"volume_Å3_per_atom": 22.17, "density_g_per_cm3": 4.12, "formation_energy_eV_per_atom": -0.471, "band_gap_eV": 0.0, "magnetic_order": "none"}, "structure": {"cell": {"a": 6.704, "c": 4.558}, "sites": [["La", "2c", "1/3", "2/3", 0.25], ["Al", "6h", 0.8634, 0.7268, 0.25]], "relaxed_in": "r²SCAN+D4", "starting_structure": "a calculated one from the Materials Project", "before_relaxation": {"space_group": "P6_3/mmc", "cell": {"a": 6.695, "c": 4.622}, "sites": [["La", "2c", "1/3", "2/3", 0.25], ["Al", "6h", 0.8645, 0.729, 0.25]]}}, "notes_on_the_results": {"notes": ["Relaxed LaAl₃: space group P6_3/mmc, 8 atoms in the primitive cell, 22.17 Å³ per atom, 4.12 g/cm³", "Neighbours: La has 12 Al (6 at 3.23 and 6 at 3.37 Å) [distorted anticuboctahedron]. Al has 6 Al (2 at 2.75 and 4 at 2.78 Å) and 4 La (2 at 3.23 and 2 at 3.37 Å).", "Formation energy: −0.471 eV per atom, from double hcp La (space group P6_3/mmc) and fcc Al (space group Fm-3m).", "Magnetism: no moments survive from a start with parallel spins.", "Band gap (r²SCAN+D4): none, so it is a metal. The density of states at the Fermi level, averaged over about 0.1 eV, is 0.34 per eV per atom."]}, "run_times": {"this_calculation": ["r²SCAN+D4 single point, 4 runs (8 atoms): from 5 s (216 k-points, light settings) to 19 s (704 k-points) on 4 vCPUs, summing to 43 s.", "r²SCAN+D4 relaxation (8 atoms, 288 k-points, 5 steps): 9 s on 4 vCPUs (AMD EPYC).", "r²SCAN+D4 relaxation (8 atoms, 704 k-points, 5 steps): 11 s on 16 vCPUs (Intel Xeon).", "r²SCAN+D4 single point with band energies (8 atoms, 324 k-points, bands at 130 k-points): 24 s on 4 vCPUs (Intel Xeon).", "Together these used 8.0 vCPU-minutes."]}}